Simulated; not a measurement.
{"formula": "TaW3", "space_group": "Fm-3m", "property": "surface energy and work function", "of": {"face": "(1 1 0)", "termination": "TaW3, with TaW3 at 2.26 Å beneath it as cut"}, "method": {"name": "r²SCAN on a slab", "program": "dft", "known_error": "In our r²SCAN tests, work functions were 0.2 eV too low on average and up to 0.7 (37 faces of 16 crystals), and five elements' mean surface energies within 21% of measurement; compounds' are untested."}, "notes": ["The surface stress is rough: in our test on one face of a metal, it went from 0.8 to 1.9 N/m with the mesh and the thickness.", "The cut breaks 27.7 Ta–W (2.77 to 3.19 Å) and 27.7 W–W (2.77 to 3.19 Å) bonds per nm², for the two new faces together.", "The slab is bare and stoichiometric. A learned potential (PET-OMat) chose its cut and starting positions, from which r²SCAN relaxed it. A reconstruction may have been missed, and no other thickness was tried.", "The values leave out spin–orbit coupling."], "values": {"surface_energy_J_per_m2": 3.38, "work_function_eV": 4.78, "tensile_surface_stress_averaged_over_directions_N_per_m": 4.6, "outer_atoms_move_out_from_slab_middle_A": {"W": -0.08, "Ta": 0.02}}, "structure": {"cell": {"a": 6.39}, "sites": [["Ta", "4a", 0, 0, 0], ["W", "4b", 0.5, 0.5, 0.5], ["W", "8c", 0.25, 0.25, 0.25]], "relaxed_in": "r²SCAN", "starting_structure": "an ordered model of a disordered alloy, made by putting other elements into a structure from the Materials Project or the Crystallography Open Database and relaxing it with the learned potential PET-OMat", "slab": {"atoms": 28, "thickness_A": 15.8, "surface_cell": {"a": 4.52, "b": 6.39, "gamma": 90.0}}}, "ground_state": {"method": "r²SCAN", "program": "dft", "energy_above_hull_meV_per_atom": 6, "magnetic_order": "none"}, "run_times": {"this_property": ["The learned potential PET-OMat, first guess at the structure, which DFT may not use (4 atoms): 10 s on 4 vCPUs (AMD EPYC).", "The learned potential PET-OMat, screening and relaxations of candidate slabs, 3 runs (at most 112 atoms): from 24 s (1 face) to 41 s (8 faces) on 16 vCPUs, summing to 92 s.", "r²SCAN relaxation in a fixed cell, 6 runs (cell with vacuum): from 15 s (16 atoms, 64 k-points, 6 steps) to 61 s (40 atoms, 36 k-points, 5 steps) on 16 vCPUs (AMD EPYC), summing to 3.6 min.", "r²SCAN single point, 5 runs (cell with vacuum): from 21 s (20 atoms, 144 k-points) to 49 s (40 atoms, 81 k-points) on 16 vCPUs (AMD EPYC), summing to 3.0 min.", "r²SCAN single point, 6 runs: from 25 s (4 atoms, 2,592 k-points) to 91 s (8 atoms, 1,512 k-points) on 4 vCPUs (AMD EPYC), summing to 4.8 min.", "Together these used 2.5 vCPU-hours.", "These runs were for 6 cuts of its faces together."]}}